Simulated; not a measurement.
{"formula": "HfGe2O6", "space_group": "C2/c", "property": "point defect", "of": {"defect": "O vacancy", "site": ["O", "8f", 0.134, 0.4913, 0.953]}, "method": {"name": "DD-RSH-CAM supercell at one k-point, with the atoms held where r²SCAN left them after a search in PBEsol, and corrected for its size", "program": "VASP 6.6.1, with our DFT code for the band gap and the permittivities, and pydefect 0.10.1 for the correction", "known_error": "Seven anion vacancies' levels were 0.2 eV from measured ones on average."}, "notes": ["Only the nearest neighbours are listed, so longer bonds may be left out.", "The remaining notes are on the crystal's structure and ground state.", "The gap in r²SCAN is typically 20 to 30% too narrow, by our tests."], "caution": "Some of these results are doubtful; see the notes after them.", "values": {"host_band_gap_eV": 8.13, "stable_charges": [2, 0, -1, -2], "transition_levels": [{"charges": "+2/0", "above_valence_band_eV": 4.58, "below_conduction_band_eV": 3.55}, {"charges": "0/-1", "above_valence_band_eV": 6.78, "below_conduction_band_eV": 1.36}, {"charges": "-1/-2", "above_valence_band_eV": 6.9, "below_conduction_band_eV": 1.24}]}, "structure": {"cell": {"a": 10.187, "b": 9.296, "c": 5.649, "beta": 109.46}, "sites": [["Hf", "4e", 0, 0.107, 0.25], ["Ge", "8f", 0.2012, 0.417, 0.2505], ["O", "8f", 0.1147, 0.0627, 0.6298], ["O", "8f", 0.134, 0.4913, 0.953], ["O", "8f", 0.1456, 0.2405, 0.2303]], "relaxed_in": "r²SCAN", "starting_structure": "a calculated one from the Alexandria database"}, "ground_state": {"method": "r²SCAN", "program": "our DFT code", "energy_above_hull_meV_per_atom": 63, "magnetic_order": "none"}, "notes_on_the_results": {"notes": ["Charges from +2 to −2 were calculated, in a supercell of 72 atoms whose images lie 10.2 Å apart. There, at one mean-value k-point, away from Γ, VASP relaxed 16 defect structures with PBEsol, and then, with r²SCAN, the best at each charge that the defect held. A relaxation stops, often at its first step in the second functional, once it is predicted to gain under 4 meV more in the first or 8 meV in the second, and that gain is counted. One that runs out of steps may have up to 50 meV left. The size correction (after Kumagai and Oba) uses a static permittivity of 7.5 to 9.1 by axis. Of three sites it is on the one that is lowest at a charge of +2, by 0.84 and 1.47 eV in PBEsol. Its other charges were started only there, and on another site its levels may differ.", "VASP then ran DD-RSH-CAM on five of the defect's structures and on the perfect cell, with the atoms held. Those are the states that were stable in r²SCAN or might become so, and the hybrid hasn't tested any other charge. The valence-band top is the perfect cell's highest level, moved by r²SCAN's step from its k-point to the true top, and the gap of 8.1 eV is DD-RSH-CAM's by our DFT code. These values leave out spin–orbit coupling, which hardly changes the ground state's gap. DD-RSH-CAM's share of exact exchange falls from 100% at short range to 31% at long range, which is the inverse of the crystal's electronic permittivity, and is half way between at 0.4 Å. Where a band edge is made of d levels whose shell isn't full, DD-RSH-CAM's gap can be far too wide: by 1 to 3 eV in the monoxides from MnO to NiO (Liu et al., 2020, J. Phys.: Condens. Matter 32, 015502). In our tests it is 0.7 eV too wide in TiO₂, whose shell is empty, and in LiCoO₂, whose cobalt has no moment, it is 6.5 eV where HSE06 gives 4.2.", "As the Fermi level rises through the gap, the defect's charge goes from +2 to 0, then −1, then −2. (+2/0) lies 4.58 eV above the valence-band top and 3.55 eV below the conduction-band bottom. It takes more than one electron at once (negative U), and there the charge +1 lies 1.09 eV higher. (0/−1) lies 6.78 eV above the valence-band top and 1.36 eV below the conduction-band bottom. (−1/−2) lies 6.90 eV above the valence-band top and 1.24 eV below the conduction-band bottom.", "Counting from the valence-band top, the study from r²SCAN's energies, in HSE06's gap of 6.0 eV, has (+2/0) at 2.88 eV; (0/−1) at 4.92 eV; (−1/−2) at 5.00 eV. That puts (+2/0) 3.09 eV, (0/−1) 1.04 eV and (−1/−2) 0.96 eV below HSE06's conduction-band bottom.", "At a charge of +2, one Ge atom nearby moves 1.4 Å away from the site, and then has 4 O at 1.73 to 1.90 Å, while one other Ge atom moves 0.8 Å away from the site. At a charge of 0, its 2 nearest Ge (at first 1.74 Å away) move by 0.2 to 0.4 Å inwards. At a charge of −1, with one unpaired electron and 56% of the atoms' spin on two Ge, its 2 nearest Ge (at first 1.74 Å away) move about 0.25 Å inwards. At a charge of −2, its 2 nearest Ge (at first 1.74 Å away) move by up to 0.2 Å inwards.", "At a charge of −1, DD-RSH-CAM leaves a force of 1.0 eV/Å, net of any in the perfect cell, on an atom, so that state might gain up to some tenths of an eV by relaxing.", "The charge −1 is stable by only 0.06 eV, which is within this method's error, so it may not be stable at all."]}, "run_times": {"this_property": ["Our DFT code, r²SCAN DFPT permittivity and Born charges with their ground state (18 atoms, 36 k-points, further k-points of its own for the field's response): 19 s on 16 vCPUs (AMD EPYC).", "Our DFT code, RPA@r²SCAN dielectric matrix at one q-point with its ground state (18 atoms, 2 k-points, 1,052 empty bands, 150 eV screening cutoff): 25 s on 16 vCPUs (AMD EPYC).", "Our DFT code, DD-RSH-CAM single point (18 atoms, 24 k-points): 70 s on 16 vCPUs (AMD EPYC).", "Our DFT code, r²SCAN single point (18 atoms, 36 k-points): 16 s on 4 vCPUs (Intel Xeon Platinum 8259CL).", "Our DFT code, HSE06 single point (18 atoms, 24 k-points): 44 s on 16 vCPUs (AMD EPYC).", "Our DFT code, r²SCAN single point with band energies (18 atoms, 75 k-points, bands at 4 k-points): 16 s on 4 vCPUs (AMD EPYC).", "Our DFT code, r²SCAN DFPT Γ-point phonons, permittivity and Born charges with their ground state (18 atoms, 36 k-points, further k-points of its own for the field's response): 46 s on 16 vCPUs (AMD EPYC).", "pydefect, finite-size charge corrections, 20 runs: 2 to 3 s each on 4 vCPUs, summing to 52 s.", "Its runs, timed or not, include those on the perfect crystal, and the semilocal search for the defect's structures."]}}